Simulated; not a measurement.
{"material": "amorphous SiO₂/largely crystalline HfO₂ with an oxide layer of 75% Th and 25% Ge", "family": "dipole layers between amorphous silica and largely crystalline hafnia", "design": {"dopant": "Ge", "codopant": "Th", "share": 75}, "added_cations_1e14_per_cm2": {"Ge": 1.81, "Th": 5.44}, "method": "Learned potentials made this structure. NEP89 quenched the two films, and PET-MAD relaxed them, and then, with every mass set to 25 u, melted the middle of the stack at 5000 K, held it at 3200 K for 4.5 ps, cooled it to 1400 K in 9 ps and then to 100 K, and relaxed it. r²SCAN at 500 eV (PAW, Γ point, dipole correction) then relaxed it for up to 12 steps, towards 0.12 eV/Å. Atoms tagged 0 stayed where the potentials put them, and those tagged 2 moved as one body. The undoped stacks' and crystalline oxides' values were calculated beforehand in the DFT code, with the same PAW files. A threshold shift is the vacuum step of a blank, which is the same stack with a layer of HfO₂, less this stack's.", "check_against_measurements": "This method missed its check: for six elements, differences between mean shifts were 0.32 V off, where 0.25 was allowed and predicting no change gives 0.44. That supports a large change's direction, and not its size. The other quantities are unchecked. No measured shift was compared for Ge. No measured shift was compared for Th.", "limits": "There is no silicon channel, gate metal or fixed charge, and the layer was put at the interface by hand. The potentials have no explicit long-range electrostatics. PET-MAD's energies favour large dipoles more than r²SCAN's do, so it probably exaggerates differences between layers. The slab's free faces can set its gap. The melt's height is fixed by an assumed volume for each oxide, which the added thickness mostly repeats.", "note": "This is one small glass. Its step scatters from glass to glass by 0.6 to 1.2 V, depending on the layer, so only the mean of many is a prediction. A state's shares are as the DFT code divides it among the atoms, and another division would give other shares.", "zero_of_the_shifts": "The blank only adds HfO₂ to HfO₂, which should shift nothing, yet its vacuum step lies 0.26 ± 0.05 V from that of the stack with no layer, for an unknown cause. So the zero of these shifts is unsure by about that much, and those from the blank were mostly more negative than the measured ones.", "threshold_shift_of_all_cells_V": {"mean": -0.305, "standard_error": 0.062, "cells": 126, "mean_from_the_stack_with_no_layer": -0.036}, "r2SCAN": {"vacuum_step_hafnia_less_silica_eV": -1.661, "slab_gap_eV": 4.045, "highest_filled_state_shares": {"Si": 0.0, "O": 0.95, "Hf": 0.03, "Th": 0.02, "Ge": 0.0}, "lowest_empty_state_shares": {"Si": 0.0, "O": 0.42, "Hf": 0.58, "Th": 0.0, "Ge": 0.0}, "threshold_shift_V": -0.256, "largest_force_left_eV_per_angstrom": 0.056, "dopants": {"Ge": {"effective_coordination_number": 4.23, "oxygen_bond_angstrom": 1.784, "share_of_its_oxygens_on_Si": 0.25, "share_of_its_oxygens_on_Hf": 0.5}, "Th": {"effective_coordination_number": 5.58, "oxygen_bond_angstrom": 2.318, "share_of_its_oxygens_on_Si": 0.42, "share_of_its_oxygens_on_Hf": 0.5}}, "Si_O_Si_bridges": 40, "oxygens_on_one_Si": 16, "O_O_bonds": 0}, "structure_from_the_learned_potentials": {"cell_angstrom": [10.5, 10.5, 29.0], "elements": "Si Si O O Si O Si O O O O O Si O O O Si O O O O Si O O Si O O O O O Si O O O O O O Si O O Si O O O Si O O O O O O Si O Si O O O Si O Si Si O Si Si Si Si Si O Si O Si O O O O Hf O Hf O O Hf O O Hf Hf Hf O Hf Hf O Hf O O O O O O O O Hf Hf O O O Hf Hf O Hf O O O O O Hf O O Hf Hf O O O Hf O O O O O Hf O O O Hf Hf O O O O Hf Hf Hf O O O O O Th Th O O O O O O O O Ge O Th Th O O O O Th Ge O Th O", "tags": "111011001010100101001111001110011000111011100111001000000111101000000110222122221111121121111222212122212212221121122211112111211122212211212121111111111111111111111111", "positions_angstrom": [[2.369, 7.191, 14.865], [8.398, 3.63, 12.214], [9.661, 7.978, 12.315], [8.092, 8.083, 7.492], [0.187, 2.709, 8.831], [7.042, 3.696, 13.093], [3.524, 4.917, 7.517], [3.116, 3.634, 6.573], [0.873, 9.467, 10.919], [4.098, 6.416, 5.026], [1.217, 1.541, 11.762], [0.769, 2.7, 5.596], [9.863, 8.799, 10.922], [2.774, 8.664, 5.996], [2.64, 6.227, 7.158], [7.653, 1.622, 9.416], [5.498, 5.743, 5.658], [0.479, 3.786, 9.993], [1.29, 6.825, 5.07], [4.812, 10.078, 5.59], [5.35, 9.262, 9.719], [4.364, 5.18, 10.34], [4.766, 2.052, 18.226], [3.313, 0.183, 10.619], [6.309, 0.128, 5.784], [5.06, 5.32, 7.164], [5.559, 8.517, 12.159], [9.6, 6.52, 14.694], [3.418, 4.668, 9.114], [6.863, 2.955, 7.227], [2.055, 2.389, 6.553], [5.146, 1.479, 9.097], [4.367, 6.813, 10.456], [10.346, 6.828, 7.411], [1.585, 2.335, 8.111], [8.13, 5.674, 8.505], [9.588, 7.754, 9.701], [8.513, 2.406, 16.565], [6.897, 2.465, 16.769], [6.619, 6.899, 5.602], [8.814, 1.122, 10.406], [10.15, 1.348, 9.535], [6.923, 7.08, 10.353], [3.594, 10.123, 8.025], [2.75, 7.057, 5.765], [8.248, 4.721, 10.984], [5.892, 4.721, 9.964], [8.9, 1.079, 15.699], [6.418, 1.572, 5.024], [9.166, 7.465, 5.17], [9.107, 2.178, 18.097], [3.431, 10.082, 6.418], [10.021, 4.987, 5.659], [7.791, 7.989, 5.884], [2.642, 0.963, 6.054], [6.151, 4.342, 5.05], [6.517, 0.387, 7.369], [5.556, 7.936, 10.669], [2.496, 5.588, 14.704], [4.382, 0.038, 9.361], [1.914, 0.096, 11.494], [9.66, 3.036, 7.58], [7.308, 5.529, 9.954], [9.029, 7.041, 8.331], [10.364, 6.546, 5.8], [6.956, 3.012, 5.594], [6.589, 1.735, 8.254], [8.534, 3.008, 5.197], [9.867, 3.431, 6.005], [8.63, 2.071, 11.702], [10.062, 7.851, 13.899], [7.341, 9.453, 5.331], [6.013, 7.466, 23.969], [8.405, 9.215, 21.962], [3.205, 0.465, 23.917], [5.564, 3.987, 17.95], [5.684, 2.216, 22.158], [9.822, 0.462, 22.447], [6.012, 0.466, 23.97], [3.156, 9.216, 21.96], [8.955, 5.681, 16.376], [2.219, 7.62, 16.467], [4.503, 3.36, 16.062], [3.421, 2.008, 19.756], [0.067, 5.741, 19.338], [7.157, 9.215, 23.547], [0.529, 9.05, 19.204], [8.121, 2.051, 19.882], [4.571, 7.465, 22.443], [7.114, 8.056, 19.694], [2.367, 8.931, 19.95], [5.505, 5.962, 14.508], [2.364, 10.244, 13.035], [5.684, 5.715, 22.157], [3.155, 2.216, 21.96], [0.763, 0.462, 23.973], [3.155, 5.718, 21.96], [4.204, 3.888, 20.332], [8.453, 3.966, 23.921], [7.479, 5.998, 19.95], [1.908, 5.712, 23.548], [6.012, 3.966, 23.971], [0.433, 9.214, 22.16], [5.02, 7.63, 17.005], [7.158, 5.714, 23.548], [1.908, 2.213, 23.548], [9.552, 7.266, 20.362], [7.157, 2.214, 23.548], [0.763, 3.963, 23.976], [3.204, 3.965, 23.916], [3.578, 9.238, 18.361], [6.186, 10.177, 17.445], [8.405, 2.216, 21.963], [5.312, 1.223, 16.26], [3.732, 8.069, 14.595], [3.205, 7.466, 23.919], [9.821, 7.463, 22.448], [4.572, 3.966, 22.443], [6.757, 5.211, 16.728], [2.01, 2.668, 18.498], [5.692, 5.783, 19.159], [3.715, 5.812, 19.768], [0.433, 5.713, 22.161], [8.935, 9.677, 17.802], [3.859, 10.296, 15.905], [7.228, 0.279, 19.818], [0.432, 2.214, 22.163], [5.676, 9.508, 19.244], [0.33, 5.353, 17.34], [9.692, 0.606, 20.298], [0.765, 7.463, 23.972], [1.91, 9.212, 23.547], [9.821, 3.963, 22.448], [9.497, 9.214, 14.624], [8.454, 7.466, 23.922], [8.454, 0.464, 23.92], [3.656, 4.942, 17.943], [8.94, 9.215, 19.731], [4.572, 0.467, 22.445], [7.997, 9.62, 16.019], [5.683, 9.216, 22.157], [6.43, 10.248, 14.953], [8.405, 5.717, 21.963], [9.831, 4.155, 20.29], [8.804, 10.053, 10.835], [0.661, 0.91, 14.538], [4.957, 3.917, 13.822], [1.166, 10.286, 16.195], [4.934, 1.651, 14.195], [8.684, 6.003, 18.409], [2.106, 2.937, 14.043], [7.069, 3.731, 19.479], [4.595, 0.344, 20.352], [7.602, 7.558, 16.054], [8.966, 3.794, 15.901], [6.059, 6.674, 15.975], [3.785, 4.486, 11.709], [1.361, 3.752, 12.066], [4.625, 9.906, 13.56], [0.726, 2.3, 16.23], [1.19, 7.804, 13.936], [4.297, 7.706, 20.333], [9.837, 3.926, 12.917], [0.584, 0.766, 18.121], [3.619, 8.69, 16.639], [2.081, 0.447, 19.88], [2.133, 3.99, 16.409], [1.87, 6.691, 19.645]]}, "structure_after_r2SCAN": {"cell_angstrom": [10.5, 10.5, 29.0], "elements": "Si Si O O Si O Si O O O O O Si O O O Si O O O O Si O O Si O O O O O Si O O O O O O Si O O Si O O O Si O O O O O O Si O Si O O O Si O Si Si O Si Si Si Si Si O Si O Si O O O O Hf O Hf O O Hf O O Hf Hf Hf O Hf Hf O Hf O O O O O O O O Hf Hf O O O Hf Hf O Hf O O O O O Hf O O Hf Hf O O O Hf O O O O O Hf O O O Hf Hf O O O O Hf Hf Hf O O O O O Th Th O O O O O O O O Ge O Th Th O O O O Th Ge O Th O", "tags": "111011001010100101001111001110011000111011100111001000000111101000000110222122221111121121111222212122212212221121122211112111211122212211212121111111111111111111111111", "positions_angstrom": [[2.471, 7.285, 14.606], [8.516, 3.627, 12.197], [9.722, 7.988, 12.162], [8.092, 8.083, 7.492], [0.191, 2.737, 8.819], [7.204, 3.743, 13.11], [3.524, 4.917, 7.517], [3.116, 3.634, 6.573], [0.902, 9.559, 10.797], [4.098, 6.416, 5.026], [1.368, 1.659, 11.526], [0.769, 2.7, 5.596], [9.906, 8.859, 10.817], [2.774, 8.664, 5.996], [2.64, 6.227, 7.158], [7.64, 1.655, 9.427], [5.498, 5.743, 5.658], [0.46, 3.872, 9.919], [1.29, 6.825, 5.07], [4.812, 10.078, 5.59], [5.454, 9.243, 9.6], [4.438, 5.213, 10.273], [4.881, 2.171, 17.992], [3.442, 0.114, 10.623], [6.309, 0.128, 5.784], [5.06, 5.32, 7.164], [5.636, 8.575, 12.057], [9.712, 6.6, 14.486], [3.438, 4.667, 9.11], [6.863, 2.955, 7.227], [2.055, 2.389, 6.553], [5.154, 1.482, 9.093], [4.442, 6.842, 10.352], [10.346, 6.828, 7.411], [1.585, 2.335, 8.111], [8.13, 5.674, 8.505], [9.636, 7.799, 9.63], [8.556, 2.528, 16.302], [6.945, 2.61, 16.508], [6.619, 6.899, 5.602], [8.824, 1.146, 10.38], [10.148, 1.376, 9.507], [7.003, 7.061, 10.359], [3.594, 10.123, 8.025], [2.75, 7.057, 5.765], [8.331, 4.704, 10.962], [5.951, 4.704, 9.943], [8.921, 1.206, 15.425], [6.418, 1.572, 5.024], [9.166, 7.465, 5.17], [9.144, 2.284, 17.83], [3.431, 10.082, 6.418], [10.021, 4.987, 5.659], [7.791, 7.989, 5.884], [2.642, 0.963, 6.054], [6.151, 4.342, 5.05], [6.517, 0.387, 7.369], [5.647, 7.948, 10.597], [2.615, 5.689, 14.403], [4.456, 0.006, 9.316], [1.963, 0.165, 11.377], [9.66, 3.036, 7.58], [7.367, 5.511, 9.959], [9.029, 7.041, 8.331], [10.364, 6.546, 5.8], [6.956, 3.012, 5.594], [6.589, 1.735, 8.254], [8.534, 3.008, 5.197], [9.867, 3.431, 6.005], [8.667, 2.052, 11.704], [10.158, 7.945, 13.725], [7.341, 9.453, 5.331], [6.144, 7.626, 23.676], [8.536, 9.375, 21.669], [3.336, 0.625, 23.624], [5.642, 4.117, 17.71], [5.815, 2.376, 21.866], [9.953, 0.622, 22.155], [6.143, 0.626, 23.677], [3.287, 9.377, 21.667], [9.012, 5.788, 16.135], [2.293, 7.688, 16.208], [4.544, 3.476, 15.849], [3.518, 2.148, 19.486], [0.184, 5.926, 19.039], [7.288, 9.375, 23.254], [0.62, 9.209, 18.927], [8.172, 2.145, 19.607], [4.702, 7.626, 22.15], [7.22, 8.181, 19.422], [2.449, 9.099, 19.681], [5.602, 6.134, 14.258], [2.348, 10.341, 12.932], [5.815, 5.875, 21.864], [3.286, 2.377, 21.668], [0.894, 0.622, 23.68], [3.286, 5.879, 21.668], [4.324, 4.043, 20.033], [8.584, 4.127, 23.629], [7.587, 6.126, 19.673], [2.04, 5.873, 23.255], [6.144, 4.127, 23.678], [0.564, 9.374, 21.867], [5.092, 7.792, 16.758], [7.289, 5.875, 23.255], [2.039, 2.374, 23.255], [9.674, 7.425, 20.088], [7.288, 2.375, 23.255], [0.894, 4.124, 23.683], [3.335, 4.126, 23.623], [3.619, 9.391, 18.074], [6.275, 10.298, 17.198], [8.536, 2.377, 21.67], [5.382, 1.327, 16.028], [3.804, 8.215, 14.37], [3.336, 7.626, 23.626], [9.952, 7.623, 22.155], [4.703, 4.127, 22.151], [6.815, 5.344, 16.477], [2.144, 2.801, 18.204], [5.805, 5.934, 18.885], [3.837, 5.984, 19.466], [0.564, 5.874, 21.868], [9.012, 9.826, 17.534], [3.909, 10.445, 15.664], [7.302, 0.38, 19.565], [0.563, 2.374, 21.87], [5.753, 9.602, 18.979], [0.412, 5.465, 17.069], [9.773, 0.765, 20.014], [0.896, 7.624, 23.68], [2.041, 9.372, 23.254], [9.952, 4.123, 22.156], [9.587, 9.315, 14.407], [8.585, 7.626, 23.629], [8.585, 0.624, 23.627], [3.745, 5.105, 17.667], [9.03, 9.351, 19.442], [4.703, 0.627, 22.152], [8.062, 9.736, 15.764], [5.814, 9.376, 21.864], [6.479, 10.342, 14.716], [8.536, 5.878, 21.67], [9.988, 4.351, 20.007], [8.812, 10.075, 10.782], [0.697, 1.08, 14.303], [5.096, 4.04, 13.689], [1.213, 10.422, 15.969], [5.025, 1.775, 13.97], [8.787, 6.191, 18.138], [2.167, 3.009, 13.859], [7.192, 3.881, 19.226], [4.688, 0.47, 20.071], [7.688, 7.685, 15.793], [9.014, 3.917, 15.66], [6.134, 6.828, 15.733], [3.872, 4.544, 11.644], [1.48, 3.893, 11.926], [4.677, 10.082, 13.322], [0.741, 2.445, 16.026], [1.282, 7.885, 13.692], [4.427, 7.884, 20.035], [9.977, 3.873, 12.856], [0.667, 0.915, 17.857], [3.663, 8.817, 16.358], [2.165, 0.61, 19.644], [2.194, 4.122, 16.17], [1.986, 6.861, 19.372]]}, "run_times": ["melt and quench of 2 cells with the learned potential PET-MAD, 64 runs (168 atoms): 3,576 to 6,918 s each on 4 vCPUs (AMD EPYC, Intel Xeon).", "r²SCAN relaxation, 127 runs (168 atoms): 183 to 1,219 s each on 16 vCPUs (AMD EPYC, Intel Xeon).", "HSE06 single point, 4 runs (168 atoms): 518 to 1,259 s each on 16 vCPUs (AMD EPYC, Intel Xeon)."]}